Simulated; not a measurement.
{"formula": "K3CuPd2F9", "space_group": "C2/m", "property": "orbital make-up of the electronic states", "method": {"name": "r²SCAN+U (U = 3 eV on Cu), with Löwdin's projections of the states", "program": "our DFT code", "known_error": "In our tests on eleven compounds of Cr to Ni, VASP's U, which acts on other orbitals than our DFT code's, gave the d states 1 to 9 points more of the valence edge, in one made the lowest empty state another band's, and moved the d states' centre up by up to 0.4 eV and the anion's p down by up to 0.6 in the five where those were compared, while another choice of orbitals often changes a share by 10 to 60% of itself."}, "notes": ["Our DFT code projects the states on free atoms' orbitals, made orthogonal by Löwdin's method, and our own script averages over energy, so counts and shares are approximate.", "A shell's centre is the mean energy of the middle 80% of its filled states, over all its element's atoms, and its marks are the means around their 10% and 90% points. Its count includes its share of the bonds, so a formally empty shell has one too.", "What a shell has below the lowest energy that is counted, as in the 2s bands of N, O and F, is left out, so its count can be short.", "Energies are from the valence-band top, and states are counted down to −12 eV, or −17 for K 3p. A shell may have gaps between its marks, so its centre is a mean and needn't be a level. Weight in a distant band can pull a mark far out, and the centre too.", "The U lowers the filled states of the shell that it acts on and raises the empty ones, so these figures depend on its size.", "The shares of the highest filled and the lowest empty state are means over any states that are degenerate with them. Those within 0.3 eV can differ, since a flatter band nearby can outweigh that state.", "The rest of the states lies in shells that aren't named, such as most elements' outer s, or in no orbital, as between the atoms. Most metals' empty p shells aren't projected on, so their neighbours' counts and shares take in part of that weight.", "The remaining notes are on the crystal's structure and ground state.", "r²SCAN+U can choose the wrong magnetic order, or give one to a crystal that really has none.", "Where Cu is beyond divalent, the gap and the moments can be false: r²SCAN with a U gave both to LaCuO₃, whose films are paramagnetic metals (Wang et al., arXiv:2504.07369, 2025).", "With a U, an order of the d orbitals can distort a crystal far more than it really does."], "caution": "The crystal's structure or ground state is in some doubt; see the notes after the results.", "structure": {"cell": {"a": 10.17, "b": 5.959, "c": 7.255, "beta": 91.62}, "sites": [["K", "2a", 0, 0, 0], ["K", "4i", 0.3374, 0, 0.3338], ["Cu", "2c", 0, 0, 0.5], ["Pd", "4i", 0.3286, 0, 0.8252], ["F", "2b", 0, 0.5, 0], ["F", "4e", 0.25, 0.25, 0], ["F", "4i", 0.1418, 0, 0.6732], ["F", "8j", 0.0933, 0.2449, 0.3487]], "relaxed_in": "r²SCAN+U (U = 3 eV on Cu)", "starting_structure": "a calculated one from the Alexandria database"}, "values": {"filled_shells": {"K 3p": {"electrons_per_atom": 6.0, "centre_eV": -12.37, "lower_mark_eV": -12.5, "upper_mark_eV": -12.3}, "Cu 3d": {"electrons_per_atom": 9.1, "centre_eV": -3.83, "lower_mark_eV": -6.0, "upper_mark_eV": -1.9}, "Pd 4d": {"electrons_per_atom": 8.3, "centre_eV": -2.07, "lower_mark_eV": -5.6, "upper_mark_eV": -0.8}, "F 2p": {"electrons_per_atom": 5.7, "centre_eV": -4.18, "lower_mark_eV": -6.0, "upper_mark_eV": -2.3}}, "shares_within_0.3_eV_of_the_valence_band_top_percent": {"Pd 4d": 42, "F 2p": 38, "Cu 3d": 16, "the rest": 3}, "shares_within_0.3_eV_of_the_conduction_band_bottom_percent": {"Pd 4d": 50, "Cu 3d": 28, "F 2p": 15, "the rest": 7}, "shares_of_the_highest_filled_state_percent": {"F 2p": 40, "Pd 4d": 40, "Cu 3d": 17, "the rest": 2}, "shares_of_the_lowest_empty_state_percent": {"Pd 4d": 49, "Cu 3d": 31, "F 2p": 10, "the rest": 10}}, "ground_state": {"method": "r²SCAN+U", "program": "our DFT code", "energy_above_hull_meV_per_atom": 16, "magnetic_order": "antiferromagnetic"}, "notes_on_the_results": {"notes": ["The highest energy at which K 3p holds most of the states is −12.24 eV, and the next band begins 4.85 eV above that.", "The remaining notes are on the crystal's structure and ground state.", "The crystal's relaxation began in space group P-3m1 with 15 atoms in the primitive cell, and didn't keep that symmetry.", "The electrons with a U may settle in several states, and this is the lowest that a search found in this cell.", "The crystal has moments on Pd, which has no U, and in our tests on such compounds the gap in r²SCAN+U was typically a third of HSE06's."]}, "run_times": {"this_property": ["Our DFT code, r²SCAN+U single point with density of states (30 atoms, 75 k-points, 484-point k-mesh for the density of states, spin-polarised): 2.8 min on 16 vCPUs (Intel Xeon)."]}}